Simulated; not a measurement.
{"material": "amorphous Hf₂Nb₂O₉ on Si₃Ge", "family": "amorphous insulators on silicon, germanium and other cubic channels", "design": {"channel": "Si3Ge", "host": "Hf", "guest": "Nb", "share": 0.5, "nitrogen": 0}, "what": "one cell of amorphous Hf₂Nb₂O₉", "formula": "Hf16Nb16O72", "method": "Quenched from the melt with the learned potential PET-MAD, which also gave the vibrations, and relaxed with its cell in r²SCAN (our DFT code). The gap with vibrations is from one snapshot, so its difference from the gap at rest is noisy. A gap is at Γ. It passes over one filled level for every 20 anions, and up to as many empty ones that are spread over fewer than ten atoms. Our DFT code is version 0.2.0, and VASP is version 6.6.1, in our patched build r10. PET-MAD gives forces in two ways, as the gradient of its energy and by a quicker direct prediction, which needn't agree with it. This cell was quenched with the gradient, and the glasses in the method's own check against measurements with the direct forces. The optical permittivity is from r²SCAN in VASP.", "check_against_measurements": {"summary": "This method failed its check, against internal photoemission from one group on 12 channels and photoemission from seven groups on silicon. Between channels, a change in the insulator's conduction edge over the channel's valence edge was 0.68 eV off (root mean square), where 0.5 was allowed and predicting no change gives 0.70. A change of insulator was 0.69 eV off for electrons, against 0.64, and 0.87 for holes, against 0.92. Without silica, both were about twice as far off as predicting no change. Against internal photoemission, the conduction edges of insulators other than silica lay 0.5 eV too low on silicon, on average, and 0.5 eV too high on germanium. Barriers for holes were 0.7 eV too high on average, and Al₂O₃'s and HfO₂'s on silicon 0.9 to 2.3 eV too high. Nine of the alloy channels weren't compared, SiGe among them. The channel's gap, which the barrier for electrons subtracts, is unchecked, as are the density, the permittivity and the bonds.", "properties": {}}, "caveats": ["By our own rule, a cell is partly crystallised if its cations' strongest Bragg peak is over half a perfect crystal's. Glassy ones have 0.15 to 0.4 of it, and some lie between.", "The hybrid's gaps of these glasses can miss those of real films by about 2 eV either way. Silica's is 9.9 eV against a measured 8.9 (Afanas'ev and Stesmans, 2000)."], "quench_ps": 13.8, "partly_crystallised": false, "density_g_cm3": 6.019, "optical_permittivity_zz": 4.186, "gap_ev": {"r2scan": 3.732, "hse06": 4.788, "dielectric_dependent_pbe0": 5.451, "dielectric_dependent_pbe0_with_vibrations": 5.223}, "cations": {"Hf": {"anions_around": 5.938, "median_bond_angstrom": 2.091}, "Nb": {"anions_around": 5.562, "median_bond_angstrom": 1.977}}, "largest_force_left_ev_angstrom": 0.025, "structure_from_learned_potential": {"lattice_angstrom": [[11.521, 0.0, 0.0], [0.0, 11.521, 0.0], [0.0, 0.0, 11.521]], "sites_fractional": [["O", 0.897, 0.3708, 0.4645], ["O", 0.2485, 0.9665, 0.3192], ["Nb", 0.4739, 0.751, 0.5672], ["O", 0.1973, 0.5287, 0.4836], ["Hf", 0.0443, 0.1762, 0.4967], ["O", 0.4772, 0.0545, 0.091], ["O", 0.8316, 0.6828, 0.6757], ["O", 0.4234, 0.7873, 0.7138], ["O", 0.2453, 0.83, 0.8764], ["O", 0.6859, 0.7792, 0.306], ["O", 0.2979, 0.3945, 0.3212], ["O", 0.4996, 0.0243, 0.7109], ["Nb", 0.361, 0.4227, 0.1626], ["O", 0.3006, 0.81, 0.1068], ["O", 0.0092, 0.8116, 0.6506], ["Nb", 0.9768, 0.7057, 0.7667], ["Hf", 0.37, 0.2582, 0.4113], ["O", 0.9224, 0.1715, 0.654], ["Nb", 0.5431, 0.1446, 0.6276], ["O", 0.5311, 0.6487, 0.416], ["Nb", 0.0585, 0.5077, 0.0904], ["O", 0.8734, 0.1394, 0.4505], ["Hf", 0.7806, 0.6168, 0.0149], ["Hf", 0.7967, 0.2718, 0.5688], ["O", 0.5022, 0.8955, 0.8925], ["Nb", 0.649, 0.5993, 0.2998], ["O", 0.7619, 0.4323, 0.6672], ["O", 0.322, 0.2865, 0.0833], ["O", 0.4038, 0.5924, 0.5832], ["O", 0.2285, 0.1753, 0.4638], ["O", 0.4779, 0.5072, 0.2597], ["O", 0.0454, 0.4836, 0.2798], ["O", 0.0973, 0.6023, 0.9669], ["Hf", 0.8692, 0.4347, 0.3106], ["O", 0.0637, 0.5759, 0.7094], ["O", 0.4715, 0.2416, 0.277], ["Nb", 0.1492, 0.4661, 0.624], ["Hf", 0.8721, 0.1042, 0.2765], ["O", 0.9854, 0.9541, 0.3178], ["O", 0.5966, 0.8637, 0.5422], ["O", 0.092, 0.6809, 0.1754], ["Hf", 0.1562, 0.7714, 0.0186], ["Hf", 0.3853, 0.5404, 0.4087], ["O", 0.6634, 0.7015, 0.8874], ["Hf", 0.9084, 0.932, 0.0239], ["O", 0.8645, 0.5962, 0.8549], ["O", 0.812, 0.7845, 0.034], ["Hf", 0.4379, 0.4401, 0.6735], ["O", 0.8946, 0.5295, 0.1182], ["O", 0.7765, 0.9309, 0.7054], ["O", 0.2772, 0.973, 0.6673], ["O", 0.3622, 0.838, 0.4925], ["Nb", 0.6428, 0.8529, 0.9485], ["Nb", 0.5847, 0.3767, 0.9839], ["O", 0.7101, 0.4698, 0.9253], ["O", 0.6318, 0.6706, 0.6455], ["O", 0.091, 0.3246, 0.5886], ["O", 0.8045, 0.9721, 0.1656], ["O", 0.6565, 0.605, 0.1399], ["Nb", 0.6519, 0.9181, 0.2448], ["O", 0.8239, 0.2718, 0.2474], ["O", 0.5577, 0.4933, 0.7777], ["O", 0.0658, 0.7285, 0.4221], ["Nb", 0.3844, 0.1495, 0.0069], ["Hf", 0.6425, 0.2564, 0.2972], ["O", 0.4637, 0.2664, 0.6893], ["O", 0.2584, 0.0678, 0.1175], ["O", 0.0699, 0.9022, 0.0953], ["O", 0.8065, 0.5957, 0.3432], ["O", 0.7474, 0.9779, 0.9226], ["Nb", 0.717, 0.5581, 0.7536], ["O", 0.0512, 0.1677, 0.3172], ["Hf", 0.8339, 0.0887, 0.7828], ["Hf", 0.3693, 0.9415, 0.1856], ["O", 0.2735, 0.4378, 0.7211], ["Hf", 0.1147, 0.0337, 0.2178], ["O", 0.6978, 0.1717, 0.6934], ["Hf", 0.2859, 0.0012, 0.4974], ["O", 0.4998, 0.9366, 0.2999], ["O", 0.1151, 0.2184, 0.8754], ["O", 0.0022, 0.7986, 0.8998], ["Nb", 0.9958, 0.2077, 0.9647], ["O", 0.2323, 0.5062, 0.1288], ["O", 0.6906, 0.0844, 0.3042], ["Nb", 0.3542, 0.9181, 0.7976], ["O", 0.8548, 0.233, 0.8865], ["O", 0.8293, 0.8445, 0.48], ["O", 0.979, 0.1059, 0.1116], ["O", 0.6452, 0.2408, 0.4831], ["O", 0.3302, 0.0657, 0.8833], ["O", 0.5004, 0.2462, 0.9266], ["O", 0.9622, 0.0388, 0.8932], ["Hf", 0.9969, 0.8741, 0.4758], ["O", 0.4633, 0.4687, 0.0308], ["O", 0.6825, 0.4286, 0.3276], ["Nb", 0.738, 0.8131, 0.6076], ["O", 0.0368, 0.3546, 0.0503], ["O", 0.2876, 0.6557, 0.3204], ["O", 0.0987, 0.0095, 0.5223], ["O", 0.4362, 0.1059, 0.4944], ["O", 0.6319, 0.3135, 0.1181], ["O", 0.4352, 0.3899, 0.5014], ["Nb", 0.1321, 0.6246, 0.3219], ["O", 0.5901, 0.8567, 0.1035]]}, "structure_after_r2scan": {"lattice_angstrom": [[11.52, -0.675, 0.149], [-0.675, 11.442, 0.101], [0.149, 0.101, 11.542]], "sites_fractional": [["O", 0.8709, 0.4283, 0.4568], ["O", 0.2818, 0.0462, 0.3374], ["Nb", 0.4788, 0.7257, 0.5847], ["O", 0.1949, 0.4774, 0.5055], ["Hf", 0.036, 0.1217, 0.5061], ["O", 0.4529, 0.1118, 0.041], ["O", 0.848, 0.6845, 0.6901], ["O", 0.4305, 0.7746, 0.7238], ["O", 0.2887, 0.8225, 0.9047], ["O", 0.6542, 0.7893, 0.3143], ["O", 0.2987, 0.3717, 0.3127], ["O", 0.5128, 0.0152, 0.697], ["Nb", 0.3472, 0.4511, 0.1627], ["O", 0.2703, 0.8983, 0.1436], ["O", 0.068, 0.764, 0.6594], ["Nb", 0.0038, 0.677, 0.7892], ["Hf", 0.3452, 0.2289, 0.4074], ["O", 0.9559, 0.0484, 0.6479], ["Nb", 0.5709, 0.1469, 0.6117], ["O", 0.5227, 0.6269, 0.4381], ["Nb", 0.0484, 0.5263, 0.0742], ["O", 0.8813, 0.1744, 0.4412], ["Hf", 0.7693, 0.6321, 0.0177], ["Hf", 0.8152, 0.2938, 0.5539], ["O", 0.5256, 0.9113, 0.8875], ["Nb", 0.6306, 0.6132, 0.3033], ["O", 0.7597, 0.4295, 0.6808], ["O", 0.3742, 0.3189, 0.0869], ["O", 0.3982, 0.5615, 0.6092], ["O", 0.1962, 0.2018, 0.4959], ["O", 0.4607, 0.5289, 0.2639], ["O", 0.0321, 0.5066, 0.261], ["O", 0.0957, 0.6189, 0.9422], ["Hf", 0.851, 0.4738, 0.2995], ["O", 0.0594, 0.5317, 0.7223], ["O", 0.4658, 0.201, 0.2754], ["Nb", 0.1179, 0.4153, 0.6344], ["Hf", 0.8695, 0.1413, 0.2673], ["O", 0.1074, 0.8256, 0.3335], ["O", 0.6154, 0.8432, 0.5528], ["O", 0.1079, 0.6921, 0.1481], ["Hf", 0.1559, 0.8053, 0.016], ["Hf", 0.3662, 0.5128, 0.4299], ["O", 0.6653, 0.707, 0.8835], ["Hf", 0.901, 0.9663, 0.0419], ["O", 0.8649, 0.5911, 0.8675], ["O", 0.8184, 0.8064, 0.0163], ["Hf", 0.4151, 0.3988, 0.6927], ["O", 0.8863, 0.5558, 0.1141], ["O", 0.7544, 0.904, 0.7534], ["O", 0.286, 0.9394, 0.6717], ["O", 0.3737, 0.8088, 0.4985], ["Nb", 0.6643, 0.8657, 0.9225], ["Nb", 0.5259, 0.4097, 0.9643], ["O", 0.6861, 0.486, 0.9316], ["O", 0.6399, 0.6539, 0.6506], ["O", 0.001, 0.2895, 0.5974], ["O", 0.8273, 0.9683, 0.2071], ["O", 0.6487, 0.6285, 0.1423], ["Nb", 0.6497, 0.9264, 0.235], ["O", 0.8211, 0.3045, 0.2369], ["O", 0.5428, 0.4826, 0.7887], ["O", 0.0333, 0.6454, 0.451], ["Nb", 0.3218, 0.1768, 0.9771], ["Hf", 0.6317, 0.2737, 0.2399], ["O", 0.515, 0.2648, 0.6848], ["O", 0.2384, 0.1147, 0.1214], ["O", 0.0539, 0.9201, 0.0954], ["O", 0.7873, 0.6241, 0.3428], ["O", 0.7664, 0.0156, 0.9368], ["Nb", 0.7176, 0.55, 0.7632], ["O", 0.0276, 0.0775, 0.3234], ["Hf", 0.8542, 0.0798, 0.7764], ["Hf", 0.3928, 0.0373, 0.1877], ["O", 0.2406, 0.3679, 0.7163], ["Hf", 0.1383, 0.9822, 0.2378], ["O", 0.736, 0.1585, 0.6768], ["Hf", 0.3061, 0.9609, 0.5041], ["O", 0.4987, 0.9527, 0.2816], ["O", 0.1717, 0.2374, 0.9306], ["O", 0.032, 0.8058, 0.8866], ["Nb", 0.0132, 0.2215, 0.9546], ["O", 0.2083, 0.4957, 0.1121], ["O", 0.689, 0.1076, 0.2594], ["Nb", 0.3789, 0.9223, 0.7984], ["O", 0.9176, 0.2457, 0.8317], ["O", 0.8598, 0.848, 0.5085], ["O", 0.947, 0.1471, 0.0999], ["O", 0.6602, 0.2365, 0.4815], ["O", 0.3177, 0.0621, 0.8657], ["O", 0.4109, 0.3109, 0.8753], ["O", 0.9858, 0.055, 0.9014], ["Hf", 0.0219, 0.8095, 0.5045], ["O", 0.4542, 0.5264, 0.0301], ["O", 0.6612, 0.4375, 0.3019], ["Nb", 0.7487, 0.8011, 0.6268], ["O", 0.005, 0.3767, 0.0227], ["O", 0.2716, 0.6256, 0.3349], ["O", 0.1262, 0.964, 0.5071], ["O", 0.4262, 0.1064, 0.5096], ["O", 0.6024, 0.3263, 0.0801], ["O", 0.4116, 0.3612, 0.511], ["Nb", 0.1215, 0.6513, 0.3138], ["O", 0.6177, 0.8806, 0.0872]]}, "run_times": ["r²SCAN and HSE06 on the channel's crystal in our DFT code (8 atoms): 120 s on 16 vCPUs (Intel Xeon).", "melt and quench of the insulator on the channel with PET-MAD, 10 runs (221 atoms): 998 to 1,683 s each on 16 vCPUs (AMD EPYC).", "r²SCAN relaxation of the stack in our DFT code, 10 runs (221 atoms): 234 to 936 s each on 16 vCPUs (AMD EPYC, Intel Xeon).", "melt, quench and vibrations of the glass with PET-MAD, on its energy's gradient, 6 runs (104 atoms): 3,554 to 3,708 s each on 4 vCPUs (AMD EPYC).", "r²SCAN relaxation of the glass in our DFT code, 6 runs (104 atoms): 164 to 990 s each on 16 vCPUs (AMD EPYC, Intel Xeon).", "levels of the glass in our DFT code, once with HSE06 and twice with dielectric-dependent PBE0, 6 runs (104 atoms): 339 to 436 s each on 16 vCPUs (AMD EPYC)."]}